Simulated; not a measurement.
{"material": "amorphous Ge₃₇Se₄₉Te₁₄", "family": "infrared chalcogenide glasses", "design": {"base": "Se", "second": "Ge", "second_percent": 37, "third": "Te", "third_percent": 14, "fourth": null, "fourth_percent": 0}, "nominal_atomic_percent": {"Ge": 37.0, "Se": 49.0, "Te": 14.0}, "method": "One cell of this glass, which learned potentials quenched from the melt and DFT then relaxed. One cell's values scatter about the glass's. The melts were cooled under a load, which was chosen to bring six trial glasses near their measured densities. So fast a quench leaves more disorder than a real glass has, and the composition may really crystallise or unmix. VASP then calculated the cells in r²SCAN+rVV10 at one k-point, without spin. A cell counts as relaxed if no force is over 0.15 eV/Å. A learned potential proposes how the ions follow a strain or a field, and directions in which it slides are pinned. That can leave one cell's modulus a fifth too high. The moduli are Voigt's averages, an upper bound. Neighbours are counted within 0.4 Å of the sum of their covalent radii but not across four-membered rings, and their means are over the atoms. The mean bond length averages each kind of bond's median. The formation energy is from the elements' crystals and molecules, whose runs had their own cutoff and k-meshes, with no correction. The electrons' responses are plain r²SCAN's. The spectrum is of independent electrons on a finer mesh, with the empty bands raised by HSE06's shift. Tauc's line is fitted where α is 100,000 to 400,000 per cm. The index is at 1550 nm, from that spectrum alone. The index leaves out the defects' absorption, below the Tauc gap or under 0.25 eV in r²SCAN. A nearly gapless cell's index can be a fifth from the others'.", "check_against_measurements": {"summary": "Against measurements on chalcogenide films and glasses, this method's mean error, and its root-mean-square error in a change, were: density 3% low and 4% (32 cases, and 1 with no value); Young's modulus 14% low and 20% (32 cases); index 7% high and 11% (18 cases); dielectric constant κ 4% high and 24% (8 cases, and 2 with no value); Tauc gap 22% low and 29% (27 cases). Over amorphous materials of all sorts, they were 1% high and 2% for 50 bond lengths, and 1% high and 13% for 53 coordination numbers. Between like materials the Tauc gap did no better than predicting no change. There were too few cases to judge dielectric constant κ. No formation energy or thermal conductivity was compared.", "properties": {"density": {"bar": "met", "least_change_taken_as_resolved": "10%"}, "Young's modulus": {"bar": "missed, with an error in a change of 20%, against a bar of 13% and 44% for predicting no change", "least_change_taken_as_resolved": "22%"}, "refractive index": {"bar": "missed, with an error in a change of 11%, against a bar of 3.5% and 22% for predicting no change", "least_change_taken_as_resolved": "13%"}, "mean bond length": {"bar": "missed, with an error in a change of 2.7% among films, against a bar of 2% and 22% for predicting no change", "least_change_taken_as_resolved": "4%"}, "mean coordination number": {"bar": "missed, with an error in a change of 13% (15% among films), against a bar of 10% and 69% for predicting no change", "least_change_taken_as_resolved": "17%"}}, "failed": {"Tauc gap, between like materials": "an error in a change of 29%, against a bar of 9% and 24% for predicting no change"}}, "atoms_in_the_cell": {"Ge": 37, "Se": 49, "Te": 14}, "density_g_per_cm3": 4.699, "youngs_modulus_gpa": 20.843, "mean_coordination": 2.74, "mean_bond_length_angstrom": 2.456, "formation_energy_ev_per_atom": -0.126, "bulk_modulus_gpa": 14.767, "shear_modulus_gpa": 8.24, "failures": [], "structure_from_the_learned_potential": {"cubic_cell_side_angstrom": 14.343, "positions_angstrom": {"Ge": [[2.792, 1.324, 6.509], [11.813, 12.634, 12.847], [8.582, 5.371, 11.714], [2.873, 11.91, 0.968], [0.709, 9.797, 13.893], [12.17, 5.269, 0.089], [5.718, 0.831, 11.986], [12.371, 2.381, 3.805], [1.65, 8.279, 6.035], [8.332, 2.605, 9.502], [10.134, 5.143, 3.474], [11.51, 5.189, 10.976], [6.794, 8.874, 3.549], [0.225, 11.248, 7.782], [6.288, 9.274, 10.094], [2.455, 5.607, 7.401], [12.349, 10.22, 7.591], [2.819, 0.276, 3.218], [2.093, 2.673, 11.437], [8.817, 10.242, 7.901], [1.662, 6.023, 0.265], [11.396, 13.518, 1.787], [0.91, 13.475, 12.354], [5.708, 5.404, 2.708], [5.226, 6.471, 10.733], [6.895, 1.164, 5.786], [14.341, 8.024, 9.578], [0.766, 0.379, 9.34], [8.536, 14.05, 13.487], [14.059, 5.681, 3.586], [10.171, 8.629, 4.76], [9.988, 1.71, 6.738], [4.194, 9.049, 1.32], [0.277, 6.11, 11.311], [8.407, 6.864, 0.644], [5.12, 3.156, 3.558], [7.375, 12.879, 9.884]], "Se": [[5.126, 8.488, 12.001], [12.067, 8.742, 9.421], [0.216, 3.362, 3.447], [7.424, 1.807, 13.342], [1.944, 7.723, 12.989], [9.049, 13.978, 1.475], [12.355, 6.925, 12.42], [3.502, 2.27, 2.107], [10.938, 3.151, 2.152], [3.757, 1.597, 13.012], [8.746, 7.484, 12.737], [4.504, 9.278, 3.738], [7.366, 4.79, 1.065], [1.808, 9.928, 1.911], [13.501, 11.848, 11.462], [7.249, 8.845, 1.187], [9.31, 8.111, 7.013], [12.303, 9.686, 5.298], [12.641, 14.326, 14.313], [6.362, 4.585, 11.68], [9.633, 5.783, 9.637], [3.688, 7.724, 7.056], [14.004, 1.236, 11.236], [1.489, 2.352, 8.201], [10.242, 3.834, 12.566], [1.201, 0.629, 4.887], [9.128, 0.026, 5.387], [3.983, 6.392, 1.118], [6.138, 0.885, 9.643], [0.103, 7.005, 7.371], [8.532, 9.999, 10.288], [1.456, 13.714, 1.508], [10.057, 13.802, 11.697], [14.013, 6.849, 1.416], [3.918, 13.718, 7.005], [12.105, 6.076, 4.765], [13.284, 4.472, 9.731], [13.831, 13.522, 7.754], [2.647, 11.225, 13.064], [12.026, 2.769, 6.125], [8.12, 3.209, 7.0], [7.211, 2.139, 3.534], [10.601, 6.859, 1.583], [1.815, 6.609, 4.297], [2.437, 13.464, 10.33], [11.789, 11.168, 1.984], [12.42, 14.313, 3.765], [6.403, 7.254, 8.824], [10.335, 1.199, 9.003]], "Te": [[0.804, 3.766, 13.669], [4.318, 3.418, 6.037], [3.022, 5.271, 10.145], [1.431, 10.819, 5.52], [5.072, 11.397, 9.208], [10.668, 10.637, 14.12], [8.365, 10.803, 4.293], [6.656, 11.092, 6.675], [10.615, 12.081, 7.95], [5.327, 12.43, 1.531], [4.694, 13.145, 4.28], [1.562, 10.136, 9.689], [6.47, 12.606, 12.517], [7.026, 6.562, 4.681]]}}, "structure_relaxed_by_dft": {"cubic_cell_side_angstrom": 14.339, "positions_angstrom": {"Ge": [[2.768, 1.466, 6.48], [11.911, 12.715, 12.756], [8.418, 5.28, 11.783], [2.942, 12.101, 0.914], [0.742, 10.078, 13.773], [12.205, 5.328, 0.252], [5.839, 0.566, 12.162], [12.177, 2.408, 3.649], [1.656, 8.175, 6.073], [8.501, 2.463, 9.616], [9.907, 5.187, 3.436], [11.363, 5.203, 11.109], [6.81, 9.05, 3.576], [0.248, 11.109, 7.895], [6.242, 9.091, 10.088], [2.386, 5.426, 7.298], [12.361, 10.082, 7.632], [2.837, 0.459, 3.176], [2.928, 1.745, 10.748], [8.8, 10.108, 7.883], [1.554, 6.324, 0.347], [11.527, 13.468, 1.751], [1.113, 13.547, 12.372], [5.576, 5.604, 2.814], [5.06, 6.279, 10.729], [6.874, 1.147, 5.873], [14.291, 7.896, 9.598], [0.683, 0.385, 9.199], [8.624, 13.903, 13.576], [13.898, 5.748, 3.534], [10.257, 8.635, 4.675], [10.055, 1.663, 6.724], [4.246, 9.261, 1.269], [0.151, 6.034, 11.379], [8.315, 6.949, 0.67], [5.106, 3.316, 3.635], [7.411, 12.65, 9.953]], "Se": [[5.002, 8.33, 11.959], [12.014, 8.615, 9.496], [14.213, 3.504, 2.851], [7.448, 1.639, 13.536], [1.768, 7.884, 12.936], [9.161, 13.794, 1.547], [12.335, 6.932, 12.504], [3.576, 2.445, 2.068], [10.504, 3.079, 2.19], [3.767, 1.147, 13.05], [8.605, 7.436, 12.721], [4.501, 9.448, 3.699], [7.226, 4.915, 1.167], [1.845, 10.102, 1.826], [13.599, 12.105, 11.302], [7.334, 9.024, 1.219], [9.273, 8.0, 6.877], [12.406, 9.665, 5.32], [12.663, 0.069, 14.252], [6.213, 4.415, 11.737], [9.525, 5.762, 9.726], [3.681, 7.527, 7.021], [0.277, 1.567, 11.255], [1.238, 2.392, 8.042], [10.129, 3.831, 12.696], [1.221, 0.998, 4.778], [9.123, 0.01, 5.383], [3.898, 6.579, 1.098], [6.2, 0.72, 9.817], [14.326, 6.976, 7.386], [8.511, 9.811, 10.283], [1.46, 13.859, 1.483], [10.053, 13.783, 11.686], [13.88, 7.131, 1.49], [3.804, 13.835, 7.034], [11.94, 6.017, 4.744], [13.183, 4.455, 9.897], [13.807, 13.4, 7.684], [2.797, 11.386, 12.99], [12.065, 2.728, 6.008], [8.177, 3.127, 7.154], [7.18, 2.26, 3.661], [10.519, 6.911, 1.591], [1.704, 6.446, 4.349], [2.477, 13.5, 10.158], [12.037, 11.138, 1.867], [12.46, 0.023, 3.717], [6.34, 7.038, 8.866], [10.559, 1.196, 8.975]], "Te": [[0.825, 4.224, 13.355], [4.446, 3.49, 6.185], [2.845, 5.123, 10.06], [1.693, 10.765, 5.748], [5.056, 11.245, 9.265], [10.867, 10.651, 14.009], [8.434, 10.917, 4.376], [6.684, 11.105, 6.69], [10.619, 11.95, 7.993], [5.365, 12.617, 1.564], [4.615, 13.261, 4.309], [1.623, 9.876, 9.802], [6.626, 12.364, 12.634], [6.969, 6.761, 4.771]]}}, "run_times": ["melt and quench on a learned NEP in LAMMPS, and an anneal on PET-MAD-S 1.6, 6 runs (100 atoms): 724 to 750 s each on 4 vCPUs (Intel Xeon).", "r²SCAN+rVV10 relaxation in VASP, 6 runs (100 atoms): 567 to 2,124 s each on 16 vCPUs (AMD EPYC, Intel Xeon).", "r²SCAN response to a field in VASP, 4 runs (100 atoms): 1,152 to 2,953 s each on 16 vCPUs (AMD EPYC, Intel Xeon).", "r²SCAN+rVV10 force constants in VASP, 4 runs (100 atoms): 551 to 948 s each on 16 vCPUs (AMD EPYC, Intel Xeon).", "r²SCAN+rVV10 elastic constants in VASP, 6 runs (100 atoms): 858 to 1,275 s each on 16 vCPUs (AMD EPYC, Intel Xeon).", "HSE06 levels in VASP, 4 runs (100 atoms): 201 to 337 s each on 16 vCPUs (AMD EPYC, Intel Xeon).", "r²SCAN optical spectrum in VASP, 4 runs (100 atoms): 471 to 661 s each on 16 vCPUs (AMD EPYC, Intel Xeon)."]}